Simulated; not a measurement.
{"formula": "RbKGa3", "space_group": "I4/mmm", "property": "orbital make-up of the electronic states", "method": {"name": "r²SCAN, with Löwdin's projections of the states", "program": "our DFT code", "known_error": "In our tests on 61 crystals, our DFT code and VASP agreed within 0.05 eV on a centre and 1 point on a share nine times in ten, but another choice of orbitals often changes a share by 10 to 60% of itself, and typically moves a centre by 0.1 eV, or by 0.3 for an early metal's d and 0.7 for a metal's p."}, "notes": ["Our DFT code projects the states on free atoms' orbitals, made orthogonal by Löwdin's method, and our own script averages over energy, so counts and shares are approximate.", "A shell's centre is the mean energy of the middle 80% of its filled states, over all its element's atoms, and its marks are the means around their 10% and 90% points. Its count includes its share of the bonds, so a formally empty shell has one too.", "Energies are from the valence-band top, and states are counted down to −17 eV. A shell may have gaps between its marks, so its centre is a mean and needn't be a level. Weight in a distant band can pull a mark far out, and the centre too.", "The shares of the highest filled and the lowest empty state are means over any states that are degenerate with them. Those within 0.3 eV can differ, since a flatter band nearby can outweigh that state.", "The rest of the states lies in shells that aren't named, such as most elements' outer s, or in no orbital, as between the atoms. Most metals' empty p shells aren't projected on, so their neighbours' counts and shares take in part of that weight.", "These states are calculated without spin–orbit coupling, which would split Rb 4p."], "caution": "The crystal's structure or ground state is in some doubt; see the notes after the results.", "structure": {"cell": {"a": 6.142, "c": 15.095}, "sites": [["Rb", "4d", 0, 0.5, 0.25], ["K", "4e", 0, 0, 0.3926], ["Ga", "4e", 0, 0, 0.1344], ["Ga", "8i", 0.294, 0, 0]], "relaxed_in": "r²SCAN", "starting_structure": "a calculated one from the Open Quantum Materials Database"}, "values": {"filled_shells": {"Rb 4p": {"electrons_per_atom": 6.0, "centre_eV": -12.94, "lower_mark_eV": -13.1, "upper_mark_eV": -12.8}, "K 3p": {"electrons_per_atom": 6.0, "centre_eV": -16.08, "lower_mark_eV": -16.4, "upper_mark_eV": -15.9}, "Ga 4s": {"electrons_per_atom": 1.2, "centre_eV": -6.0, "lower_mark_eV": -9.9, "upper_mark_eV": -2.7}, "Ga 4p": {"electrons_per_atom": 2.3, "centre_eV": -2.7, "lower_mark_eV": -7.8, "upper_mark_eV": -0.7}}, "shares_within_0.3_eV_of_the_valence_band_top_percent": {"Ga 4p": 81, "Ga 4s": 5, "the rest": 13}, "shares_within_0.3_eV_of_the_conduction_band_bottom_percent": {"Ga 4p": 45, "Ga 4s": 28, "the rest": 27}, "shares_of_the_highest_filled_state_percent": {"Ga 4p": 85, "Ga 4s": 5, "the rest": 10}, "shares_of_the_lowest_empty_state_percent": {"Ga 4p": 84, "the rest": 16}}, "ground_state": {"method": "r²SCAN", "program": "our DFT code", "energy_above_hull_meV_per_atom": 6, "magnetic_order": "none"}, "notes_on_the_results": {"notes": ["The highest energy at which Rb 4p holds most of the states is −12.81 eV, and the next band begins 2.55 eV above that. The highest energy at which K 3p holds most of the states is −15.91 eV, and the next band begins 0.25 eV above that.", "The remaining notes are on the crystal's structure and ground state.", "In r²SCAN, a gap as narrow as this crystal's is often half the real one, or less."]}, "run_times": {"this_property": ["Our DFT code, r²SCAN single point with density of states (10 atoms, 5×5×5 k-mesh, 10×10×10 k-mesh for the density of states): 11 s on 16 vCPUs (AMD EPYC)."]}}